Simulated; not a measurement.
{"formula": "Sc3FeGa3Ge2", "space_group": "P-62m", "property": "Bader charges", "method": {"name": "r²SCAN, with Bader's analysis of the density", "program": "our DFT code", "known_error": "In our tests on over 100 crystals, our DFT code's and VASP's mean charges of an element differed by 0.01 e in the median, and by about 0.3 e at most, in perchlorates, where our DFT code's match a calculation with all the electrons."}, "notes": ["A Bader charge is not an oxidation state: in a salt it's usually smaller, and in an alloy it also counts how the atoms share the space.", "Our own script averages the atoms' charges, and gives any maximum of the density on a bond between two like atoms of a non-metal or metalloid to those atoms.", "Electrons between the atoms, as in an electride, count as an atom's unless the density has a maximum there.", "The remaining notes are on the crystal's structure and ground state.", "r²SCAN puts the magnetic metals Cr, Fe and Co too low in energy beside many of their compounds, so one that has been made can seem unstable, most of all where that element is among its competing phases.", "r²SCAN can give a metal moments that are too large, or that the real one lacks, and can choose the wrong order."], "values": {"mean_charges_e": {"Sc": 1.52, "Fe": -0.76, "Ga": -0.24, "Ge": -1.54}, "mean_basin_volumes_Å3": {"Sc": 11.5, "Fe": 16.3, "Ga": 17.3, "Ge": 24.8}}, "structure": {"cell": {"a": 6.668, "c": 3.959}, "sites": [["Sc", "3f", 0.4039, 0, 0], ["Fe", "1a", 0, 0, 0], ["Ga", "3g", 0.7667, 0, 0.5], ["Ge", "2d", "1/3", "2/3", 0.5]], "relaxed_in": "r²SCAN", "starting_structure": "a calculated one from the Alexandria database"}, "ground_state": {"method": "r²SCAN", "program": "our DFT code", "energy_above_hull_meV_per_atom": 18, "magnetic_order": "antiferromagnetic"}, "run_times": {"this_property": ["Our DFT code, r²SCAN single point with Bader charges (18 atoms, 448 k-points, spin-polarised): 72 s on 16 vCPUs (AMD EPYC)."]}}